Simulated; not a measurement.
{"formula": "U6O11", "space_group": "Cm", "property": "band gap", "method": {"name": "HSE06, without phonons or spin–orbit coupling", "program": "dft", "known_error": "We have no test on such magnets, and in our tests on four magnetic dioxides of actinides HSE06 missed the measured gap by 0.3 eV on average."}, "notes": ["The least direct gap is taken within one spin.", "Spin–orbit coupling, which is left out, splits a partly filled f shell, and may change this gap markedly.", "Coordinates of k are in the reciprocal axes of the conventional cell.", "The remaining notes are on the crystal's structure and ground state.", "The ground state's moments on uranium are the spins alone, without the orbital moments that spin–orbit coupling brings. The real moments on uranium, and their order, may be quite different, or they may vanish.", "r²SCAN+U can choose the wrong magnetic order, or give one to a crystal that really has none."], "caution": "Some of these results are doubtful; see the notes after them.", "structure": {"cell": {"a": 6.842, "b": 11.691, "c": 6.712, "beta": 110}, "sites": [["U", "2a", 0, 0, 0], ["U", "2a", 0.4808, 0, 0.4784], ["U", "4b", 0.0026, 0.1772, 0.4826], ["U", "4b", 0.4995, 0.1637, 0.9808], ["O", "2a", 0.0942, 0, 0.3599], ["O", "2a", 0.3665, 0, 0.1026], ["O", "2a", 0.6402, 0, 0.8523], ["O", "4b", 0.1006, 0.1625, 0.8339], ["O", "4b", 0.1471, 0.3524, 0.3856], ["O", "4b", 0.3641, 0.1614, 0.5942], ["O", "4b", 0.3798, 0.3173, 0.1207]], "relaxed_in": "r²SCAN+U (U = 1 eV on uranium)", "starting_structure": "a calculated one from the Materials Project"}, "values": {"band_gap_eV": 0.63, "gap_type": "indirect", "valence_top_at": "zone-boundary point k = (0, 1, 0)", "conduction_bottom_at": "zone-boundary point k = (0.5, 0.5, 0)", "least_direct_gap_eV": 0.71, "least_direct_gap_at": "zone-boundary point k = (0, 1, 0)", "band_gap_with_spin_orbit_eV": null, "sizes_of_the_largest_moments_within_atomic_spheres_μB": {"U": 2.04}}, "ground_state": {"method": "r²SCAN+U", "program": "dft", "energy_above_hull_meV_per_atom": 32, "band_gap_eV": 0.3, "band_gap_with_spin_orbit_eV": 0.26, "magnetic_order": "ferromagnetic"}, "notes_on_the_results": {"notes": ["Both edges belong to the majority spin.", "HSE06's state is the lower of two that were found with the d or f orbitals filled differently, by 11 meV per atom.", "HSE06 with spin–orbit coupling isn't set up here for magnets. The change that the coupling makes in r²SCAN+U would leave a gap of 0.59 eV, but what it does to this partly filled shell there needn't hold in HSE06.", "The remaining notes are on the crystal's structure and ground state.", "The lowest calculated mixture of competing phases rests on the fitted energy of U, with which that metal's compounds can be off by 1 eV for each of its atoms. Alloys and other metal-rich compounds of U are left out in r²SCAN+U, and one of them might lower the mixture."]}, "run_times": {"this_property": ["HSE06 single point with band energies, 2 runs (17 atoms, 3×3×3 k-mesh, bands at 8 k-points, spin-polarised): 29 to 88 min each on 16 vCPUs (Intel Xeon).", "PBEsol+U single point, 2 runs (17 atoms, 12 k-points, spin-polarised): 61 s to 5.8 min each on 4 vCPUs (Intel Xeon).", "PBEsol+U search for the lowest filling of the orbitals (17 atoms, 12 k-points, spin-polarised, light settings): 21 min on 4 vCPUs (Intel Xeon).", "Together these used 33 vCPU-hours."]}}